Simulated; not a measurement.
{"formula": "Zr3AuS", "space_group": "Cmcm", "property": "optical response and colour of a metal", "method": {"name": "r²SCAN", "program": "dft", "known_error": "In our tests on 21 metals, its reflectance near 633 nm missed the measured one by 4 percentage points in the median, but by 19 to 28 in copper, TiN and AuAl₂, and in an earlier test by 38 in VN."}, "notes": ["The spectrum is that of independent particles, without local fields or spin–orbit coupling. The free electrons' damping isn't calculated, but taken as 0.1 eV. The transitions between bands are smeared by 0.1 eV, and their lifetimes, which would smooth peaks and dips, are left out.", "A reflectance is a flat surface's at normal incidence, and the colour is that of its mirror reflection in daylight. They and ε are means over polarisations. The film is free-standing and has that mean ε, and the sunlight is AM1.5G. The sphere is far smaller than the wavelength, and a value for a range is a mean over photon energy.", "r²SCAN puts the filled d bands of Au too high, so any transitions from them begin too low, in a true metal by some tenths of an eV.", "The lowest plasmon is taken as the first energy at which ε₁ rises through zero with an ε₂ under 2, or under 5 if that zero is sharp. The strongest peak of energy loss can lie far higher. Over 8 eV ε₁ often grazes zero, so the plasmon can be many eV wide, and another zero could have counted. Its energy hasn't been tested against measurement."], "structure": {"cell": {"a": 3.694, "b": 11.449, "c": 9.533}, "sites": [["Zr", "4c", 0, 0.0609, 0.25], ["Zr", "8f", 0, 0.3589, 0.0601], ["Au", "4c", 0, 0.7494, 0.25], ["S", "4a", 0, 0, 0]], "relaxed_in": "r²SCAN", "starting_structure": "a calculated one from the Open Quantum Materials Database"}, "values": {"unscreened_plasma_energy_of_free_electrons_eV": 2.85, "least_unscreened_plasma_energy_over_polarisations_eV": 1.9, "polarisation_of_plasmon_and_onset": "along a", "lowest_plasmon_eV": 15.21, "interband_onset_eV": null, "reflectance_percent": {"450 nm": 49, "550 nm": 53, "633 nm": 56, "650 nm": 57}, "permittivity_at_633_nm": {"ε1": -2.1, "ε2": 20}, "interband_ε2": {"0.5 eV": 64, "0.75 eV": 36, "1 eV": 32, "1.25 eV": 31, "1.5 eV": 28, "2 eV": 19, "3 eV": 11, "5 eV": 7.6}, "plasmonic_quality_−ε1/ε2_at_633_nm": 0.1, "colour_CIELAB": {"L*": 78, "a*": 1, "b*": 4, "C*": 4}, "sunlight_absorbed_by_an_opaque_piece_percent": 43, "daylight_through_a_10_nm_film_percent": 25, "width_of_hyperbolic_range_eV": 0.0, "absorption_of_a_small_sphere_in_water_um2_per_um3": {"400 to 700 nm": 17, "700 to 1350 nm": 4.7}, "mean_interband_ε2_from_800_to_2500_nm": 35}, "ground_state": {"method": "r²SCAN", "program": "dft", "energy_above_hull_meV_per_atom": 0, "magnetic_order": "none"}, "notes_on_the_results": {"notes": ["The DFT code found the electrons' ground state again for the spectrum, with its own PAW datasets, at the structure that an earlier build had relaxed. The spectrum's ε₁ includes, at each photon energy, the part from the empty bands above those that are summed, and from the atoms' cores where their datasets allow that.", "The free electrons' plasma energy is 2.85 eV (3.8 along a, 2.5 along b and 1.9 along c). The plasmon is given for light polarised along a, where the crystal conducts best. That polarisation's ε₁ first rises through zero at 1.57 eV, but with an ε₂ of 22 that is too damped to count as a plasmon. The lowest zero that is sharp, or has little loss, is the plasmon at 15.21 eV.", "For light polarised along a, the ε₂ of the transitions between bands is already over 1 at 0.3 eV, the lowest energy that is looked at, so no onset is given. A clear window, in which it stays under 1 just above the plasmon, is looked for only where the plasmon lies under 5 eV.", "At 633 nm, depending on the polarisation, it reflects 56% along a, 59% along b and 53% along c, a contrast of 6 points.", "The absorption of a small sphere of it in water has no strong, clear peak between 0.5 and 5 eV, but rises to 53 μm² per μm³ by 5 eV. The sphere's plasmon needs ε₁ near −3.5 and a small ε₂.", "From 3.85 eV to 6.93 eV, ε₁ is negative for one polarisation and positive for another, and that is the widest of several such stretches. But to count as hyperbolic it has to be larger in size than ε₂ in both, and no such range is 0.05 eV wide. Within that stretch it comes nearest at 4.92 eV, where ε is −1.9 + 7.6i along a, 1.6 + 7.4i along b and 3.2 + 8.3i along c."]}, "run_times": {"this_property": ["r²SCAN single point with independent-particle optics (10 atoms, 288 k-points, 90 empty bands, k·p interpolation between 144 of the k-points): 2.8 min on 16 vCPUs (Intel Xeon)."]}}